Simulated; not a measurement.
{"film": "amorphous In–Ga oxide (In:Ga = 1:1)", "defect": "an oxygen vacancy", "method": "Plane-wave PAW DFT in VASP 6.6.1, with the potentials In_d, Ga_d_GW, Zn, O and H, at 450 eV, in a periodic amorphous cell of about 72 metal atoms, made self-consistent at the one k-point (¼, ¼, ¼). Each run begins with a rough one in PBEsol, which in a charged cell gives a BRMIX warning, as it starts from neutral atoms. Every run is a single point at a structure that r²SCAN relaxed in our DFT code, in a cell that a learned potential had quenched. A defect's structure is a minimum from a search about one site. It needn't be the lowest there, nor its charge the stable one. The cell has one defect for about 100 O, and a uniform background cancels any charge. Its O are matched to the perfect film's by the least movement, which also names any vacant site, and a distance from the defect is from the nearest of that site and its H. r²SCAN and LAK are meta-GGAs, and HSE06 is a screened hybrid. A quadrupole coupling, as NMR sees it, is C_Q = eQV_zz/h, where V_zz is the largest principal value in size of the electric field gradient at the nucleus, with the atoms at rest and no spin. η is that tensor's asymmetry, from 0 to 1, and near 1 the sign of C_Q means little. Q is 2.85783 for ²H, −25.58 for ¹⁷O, 772 for ¹¹⁵In, 107 for ⁷¹Ga and 122 for ⁶⁷Zn, in mb (Pyykkö, Mol. Phys. 116, 1328, 2018), the last good to 8%. The cores are frozen, so their polarisation is left out. The atoms described are any H, any hydroxyl's O, the nearest metal to any H on metal and, where electrons are trapped, the nearby metal or pair of metals whose spheres gain most s electrons in r²SCAN. Beside an H, those must also match the metals that hold the electrons in our DFT code. If that leaves no O or no metal, the most changed one is added, which is that within 4 Å whose 1s level the defect moves most, up or down. In, Ga and Zn count as bonded to O within 2.65, 2.35 and 2.5 Å, and to H within 2.45, 2.2 and 2.25, and H to O within 1.3.", "film's_making": "The film is modelled by 8 cubic, periodic and stoichiometric cells of 180 atoms, with no surface and no hydrogen of their own. A learned potential cooled each from a melt, at 10 K/ps from 1,900 to 700 K, at no pressure. r²SCAN relaxed the cells to zero pressure, though a cube keeps a shear stress of about 1 GPa, and aged them: it put a vacancy (neutral, and +2) or a proton at each O, or a hydride beside each metal atom, relaxed, undid that and relaxed again, and kept any form that was over 0.04 eV lower with no O–O or metal–metal bond. A wider search can still find lower ones. A sputtered or ALD film isn't made so, and its structure may differ.", "known_errors": "Against PySCF's r²SCAN with all electrons in 11 small molecules, the gradients at In, Ga and Zn were on average 10 to 12% too small with the usual potentials, and 2 to 4% with semicore ones, which free the next s and p shells. With either they were about 4% too small at O, and 3% too large at H. In four cells of amorphous InGaZnO₄, semicore potentials raised In's by 10%, Ga's by 9% and Zn's by 4%. No value here is corrected for that. In five defects' cells with the usual potentials, a cutoff of 600 eV or four k-points moved an element's in r²SCAN by under 1% on average. No larger cell was tried, and no second code has repeated a film.", "lab_check": "Against seven measured couplings of Zn, Ga and O in crystalline oxides and hydroxides, r²SCAN's median miss was 20%, which misses our bar of 15%, LAK's 20% and HSE06's 18%. r²SCAN's were 20 to 26% too small at three Ga, 43% at the one Zn, and up to 17% too large at three O. With semicore potentials, which we tried afterwards, its median miss was 18%. We found none at In or H, or in a film.", "series": "Quadrupole couplings: oxygen vacancies in amorphous In–Ga oxide (In:Ga = 1:1)", "cell": {"name": "cell 1, site 124", "atoms_with_no_defect": "In36 Ga36 O108", "side_Å": 13.14, "film's_density_g/cm³": 6.02}, "charge": "+2", "metals_about_the_vacant_site_in_the_perfect_film": "In2Ga", "atoms_within_4_Å_of_the_defect_or_described_below,_by_their_numbers_in_this_cell,_xyz_in_Å": "the vacant site: 0.00 0.00 0.00; O 81: 0.68 1.43 -1.19; In 29: 2.08 0.22 -0.29; O 97: 1.39 -0.94 1.30; In 17: -0.02 -0.42 2.68; O 127: -1.14 1.26 2.29; Ga 36: -0.91 2.37 -1.60; Ga 51: -2.02 -0.88 -2.11; O 153: -1.96 0.95 -2.26; Ga 48: -1.39 -2.80 0.49; O 94: 0.20 -3.19 -0.27; O 131: -2.54 -1.88 -0.62; O 165: -1.25 -2.07 2.21; Ga 59: 1.77 -2.71 0.57; O 108: 2.74 -1.72 -0.77; O 146: -0.41 -1.45 -2.96; O 147: -1.69 3.13 -0.10; Ga 70: -1.10 2.99 1.61; O 164: -3.47 0.14 0.90; O 174: 2.41 1.81 2.41; Ga 49: 1.86 2.51 -2.37; O 145: 3.22 1.34 -1.83", "about_this_form": ["A wider search in r²SCAN has since found a lower form at this site and charge.", "The perfect film here is a lower form of the cell, to which the search for this defect led.", "The film doesn't go back once this defect is undone, so its changes include a lasting rearrangement."], "nuclei": [{"nucleus": "¹⁷O of atom 174", "is": "the most changed O within 4 Å", "neighbours_(and_how_many_O_each_metal_has)": "Ga at 1.84 Å (4 O), Ga at 1.88 Å (5 O), In at 2.24 Å (5 O)", "from_the_defect_Å": 3.86, "in_the_perfect_film": "Ga at 1.89 Å (4 O), Ga at 1.91 Å (4 O), In at 2.40 Å (5 O)", "moved_from_there_Å": 0.41, "in_the_perfect_film_in_r²SCAN": {"C_Q_MHz": -2.56, "η": 0.37}, "C_Q_MHz": {"r²SCAN": -3.72, "LAK": -3.51, "HSE06": -3.88}, "η": {"r²SCAN": 0.6, "LAK": 0.54, "HSE06": 0.64}}, {"nucleus": "⁷¹Ga of atom 49", "is": "the most changed metal within 4 Å", "neighbours": "O at 1.86, 1.88, 1.90, 1.98 and 1.98 Å; nearest metal Ga at 2.88 Å", "from_the_defect_Å": 3.92, "in_the_perfect_film": "O at 1.85, 1.86, 1.87, 1.97 and 2.13 Å; nearest metal Ga at 2.91 Å", "moved_from_there_Å": 0.44, "in_the_perfect_film_in_r²SCAN": {"C_Q_MHz": -19.2, "η": 0.72}, "C_Q_MHz": {"r²SCAN": 11.4, "LAK": 11.4, "HSE06": 11.8}, "η": {"r²SCAN": 0.81, "LAK": 0.82, "HSE06": 0.81}}], "other_atoms_within_4_Å": {"columns": "the atom (and its neighbours), its distance from the defect in Å, C_Q in MHz in the perfect film in r²SCAN, the same here in r²SCAN, LAK and HSE06, and η here in r²SCAN", "rows": ["O 81 (InGa2) 1.98 4.34 -5.40 -5.00 -5.66 0.86", "In 29 (5 O) 2.11 223 280 277 297 0.84", "O 97 (In2Ga, was In3Ga) 2.12 -3.00 4.73 4.34 4.98 0.37", "In 17 (4 O, was 5 O) 2.72 -277 -244 -240 -256 0.97", "O 127 (In2Ga) 2.85 5.43 5.87 5.45 6.16 0.30", "Ga 36 (5 O) 3.00 22.1 16.1 16.2 16.7 0.34", "Ga 51 (4 O) 3.05 -11.1 -14.9 -15.0 -15.8 0.38", "O 153 (InGa2) 3.14 5.81 -4.98 -4.65 -5.19 0.81", "Ga 48 (4 O) 3.16 -12.7 12.4 12.4 13.0 0.65", "O 94 (InGa2) 3.21 4.80 4.82 4.47 5.05 0.86", "O 131 (Ga3) 3.22 6.01 6.27 5.89 6.47 0.39", "O 165 (InGa2) 3.28 6.03 6.25 5.81 6.51 0.30", "Ga 59 (5 O) 3.28 -8.4 -8.8 -8.9 -9.1 0.86", "O 108 (InGa2) 3.32 4.37 3.09 2.83 3.27 0.76", "O 146 (InGa2) 3.32 5.21 5.53 5.16 5.77 0.57", "O 147 (InGa2) 3.56 5.62 5.17 4.85 5.38 0.44", "Ga 70 (4 O) 3.57 -20.3 -16.7 -16.5 -17.3 0.73", "O 164 (In2Ga) 3.59 5.68 5.81 5.52 5.98 0.47", "O 145 (In3Ga) 3.94 4.28 1.66 1.55 1.78 0.23"]}, "run_times": ["r²SCAN ground state, with core levels and field gradients, in VASP, 2 runs (179 to 180 atoms): 774 to 970 s each on 16 vCPUs (AMD EPYC).", "LAK ground state, with core levels and field gradients, in VASP (179 atoms): 1,045 s on 16 vCPUs (AMD EPYC).", "HSE06 ground state, with core levels and field gradients, in VASP (179 atoms): 3,436 s on 16 vCPUs (Intel Xeon)."]}